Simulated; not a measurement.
{"formula": "ZnCN2", "space_group": "I-42d", "property": "core-level shift in X-ray photoemission", "of": {"line": "C 1s", "reference": "graphite, in space group 194"}, "method": {"name": "r²SCAN without spin–orbit coupling, with a core electron taken out of one atom in a supercell of 48 atoms, and the valence electrons relaxed (ΔSCF). Our own script subtracts the reference crystal's result", "program": "VASP 6.6.1, with our DFT code and pydefect 0.10.1 for a charged supercell's images", "known_error": "In our tests on 31 lines of mostly covalent crystals with a gap and no oxygen or halogen, it missed the measured shifts by 0.3 eV on average, usually too high, and by about 0.9 in diamond, AlN and ZnS, while in ionic oxides most shifts were about 1 eV too high."}, "notes": ["The hole leaves the supercell charged. The screening part includes a correction of +0.72 eV for its periodic images, with the electrons' permittivity of 2.9 to 4.6 that our DFT code gives in r²SCAN.", "Counted from the valence band's top, as the known error's measurements of such crystals are too, a shift tells as much of that top as of the atom's charge. Counted from the Fermi level, as most spectra are, the line would lie higher by up to that top's real distance from the conduction band. The top is r²SCAN's, whose error differs between kinds of state, so a small shift between two crystals with unlike tops may be the functional's.", "A positive shift is a higher binding energy than the reference's. The initial-state part is from the level's depth in the ground state, and the screening part is positive where the hole is screened less well than in the reference. Satellites, vibrations and surfaces are left out.", "The level's depth is from the crystal's own cell, and the screening part from two runs of the supercell with the same settings, with the hole and without. There the hole's atom is a species of its own, and the others may have softer PAW files.", "The reference was calculated at its measured structure.", "The remaining notes are on the crystal's structure and ground state.", "The gap in r²SCAN is typically 20 to 30% too narrow, by our tests."], "caution": "The crystal's structure or ground state is in some doubt; see the notes after the results.", "structure": {"cell": {"a": 8.786, "c": 5.411}, "sites": [["Zn", "8d", 0.0464, 0.25, 0.125], ["C", "8d", 0.5685, 0.25, 0.125], ["N", "16e", 0.0723, 0.6912, 0.4202]], "relaxed_in": "r²SCAN", "starting_structure": "a measured one from the Crystallography Open Database"}, "values": {"binding_energy_from_the_valence_band_top_eV": 285.41, "binding_energy_shift_eV": 1.01, "initial_state_part_eV": -0.19, "screening_part_eV": 1.2, "counted_from": "the valence band's top", "reference_counted_from": "the Fermi level"}, "ground_state": {"method": "r²SCAN", "program": "our DFT code", "energy_above_hull_meV_per_atom": 0, "magnetic_order": "none"}, "notes_on_the_results": {"notes": ["The remaining notes are on the crystal's structure and ground state.", "Learned potentials relaxed some other structures of this formula and put them higher, and DFT didn't calculate them, so one may still be lower."]}, "run_times": {"this_property": ["Our DFT code, r²SCAN DFPT permittivity and Born charges with their ground state (16 atoms, 45 k-points, 45-point k-mesh for the density and further k-points of its own for the field's response): 8 s on 16 vCPUs (AMD EPYC).", "pydefect, image-charge correction: 1 s on 4 vCPUs (AMD EPYC).", "Its runs, timed or not, include those on its reference."]}}